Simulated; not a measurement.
{"formula": "CdZnAsI", "space_group": "R3m", "property": "spin–orbit splittings at the band edges", "method": {"name": "r²SCAN with spin–orbit coupling", "program": "dft", "known_error": "In our tests on 11 semiconductors with no atom heavier than tellurium, r²SCAN's split-off energies were typically 5% under the measured ones (in Carrier and Wei, arXiv:cond-mat/0403409), while its gaps are usually too narrow, and its spin splittings have had only one test against measurement (Sakano et al., arXiv:1205.3005)."}, "notes": ["The bands, and so the gap, were made self-consistent with spin–orbit coupling, with no atom moved."], "caution": "The crystal's structure or ground state is in some doubt; see the notes after the results.", "values": {"r²SCAN_gap_without_the_coupling_eV": 0.7, "r²SCAN_gap_with_the_coupling_eV": 0.61, "valence_top_at": "Γ", "conduction_bottom_at": "Γ", "valence_spin_splitting_meV": 0, "valence_spin_splitting_coefficient_α_eV_Å": "under 0.05", "conduction_spin_splitting_meV": 0, "conduction_spin_splitting_coefficient_α_eV_Å": 0.25}, "structure": {"cell": {"a": 4.199, "c": 22.648}, "sites": [["Cd", "3a", 0, 0, 0], ["Zn", "3a", 0, 0, 0.2205], ["As", "3a", 0, 0, 0.8878], ["I", "3a", 0, 0, 0.4074]], "relaxed_in": "r²SCAN+rVV10", "starting_structure": "a calculated one from the Alexandria database"}, "ground_state": {"method": "r²SCAN+rVV10", "program": "dft", "energy_above_hull_meV_per_atom": 49, "magnetic_order": "none"}, "notes_on_the_results": {"notes": ["Without the coupling, neither edge is a threefold level that lies clear of the other bands, so no split-off energy is given.", "Spins at the valence edge: the band's two branches lie within 1 meV of each other. Near Γ they have no splitting that is linear in k, or one with a coefficient under 0.05 eV Å.", "Spins at the conduction edge: the band's two branches lie within 1 meV of each other. Near Γ they part by 2αk, with a linear coefficient α of 0.25 eV Å across [0 0 1] and next to nothing along it. The spins circle round the point at right angles to k, in Rashba's pattern. Their component along any one axis makes up at most 50% of their squared length, with each direction of k weighted by its splitting squared. Rashba's pattern makes up 100% of the spins' squared length, with the same weights.", "The remaining notes are on the crystal's structure and ground state.", "The crystal's relaxation moved far from the starting structure.", "The crystal's relaxation began in space group Cm with 4 atoms in the primitive cell, and ended within 0.03 Å of the higher symmetry of space group R3m.", "At its size, the gap in r²SCAN+rVV10 is typically 20 to 40% too narrow, by our tests, and can be under half the real one."]}, "run_times": {"this_property": ["r²SCAN single point, 2 runs (4 atoms): 11 s (96 k-points) and 15 s (324 k-points) on 4 vCPUs (Intel Xeon).", "r²SCAN single point with band energies, 2 runs (4 atoms, 200 k-points): 12 s (bands at 5 k-points) and 81 s (bands at 308 k-points) on 4 vCPUs (Intel Xeon).", "r²SCAN+SOC single point with band energies (4 atoms, 144 k-points, with a search for the band edges over many further k-points): 29 s on 16 vCPUs (Intel Xeon).", "Together these used 16 vCPU-minutes."]}}